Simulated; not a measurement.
{"formula": "CsPdRhF6", "space_group": "Imma", "property": "Bader charges", "method": {"name": "r²SCAN, with Bader's analysis of the density", "program": "our DFT code", "known_error": "In our tests on over 100 crystals, our DFT code's and VASP's mean charges of an element differed by 0.01 e in the median, and by about 0.3 e at most, in perchlorates, where our DFT code's match a calculation with all the electrons."}, "notes": ["Sites are numbered by element in the order of the structure's list, and are given only where an element's atoms differ by 0.05 e or more.", "A Bader charge is not an oxidation state: in a salt it's usually smaller, and in an alloy it also counts how the atoms share the space.", "Our own script averages the atoms' charges, and gives any maximum of the density on a bond between two like atoms of a non-metal or metalloid to those atoms.", "The remaining notes are on the crystal's structure and ground state.", "r²SCAN can choose the wrong magnetic order, or give one to a crystal that really has none."], "caution": "The crystal's structure or ground state is in some doubt; see the notes after the results.", "structure": {"cell": {"a": 7.479, "b": 7.64, "c": 10.661}, "sites": [["Cs", "4e", 0, 0.25, 0.6212], ["Pd", "4a", 0, 0, 0], ["Rh", "4c", 0.25, 0.25, 0.25], ["F", "4e", 0, 0.25, 0.313], ["F", "4e", 0, 0.25, 0.9102], ["F", "16j", 0.22, 0.0618, 0.1248]], "relaxed_in": "r²SCAN", "starting_structure": "a calculated one from the Alexandria database"}, "values": {"mean_charges_e": {"Cs": 0.95, "Pd": 1.33, "Rh": 1.68, "F": -0.66}, "charges_of_unlike_sites_e": {"F1": -0.62, "F2": -0.71, "F3": -0.66}, "mean_basin_volumes_Å3": {"Cs": 39.0, "Pd": 14.9, "Rh": 12.2, "F": 14.4}}, "ground_state": {"method": "r²SCAN", "program": "our DFT code", "energy_above_hull_meV_per_atom": 0, "magnetic_order": "antiferromagnetic"}, "notes_on_the_results": {"notes": ["The remaining notes are on the crystal's structure and ground state.", "Without a U, the gap in r²SCAN of a compound with moments on an open d shell can be several times too narrow."]}, "run_times": {"this_property": ["Our DFT code, r²SCAN single point with Bader charges (18 atoms, 5×5×5 k-mesh, spin-polarised): 24 s on 16 vCPUs (Intel Xeon)."]}}